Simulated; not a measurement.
{"formula": "CoRhGa2", "space_group": "P4/mmm", "property": "altermagnetism and spin splitting", "method": {"name": "r²SCAN", "program": "dft", "known_error": "Its classing of a given order agreed with a second analysis for all 137 antiferromagnets in our tests, so it is as sure as the calculated order and structure."}, "notes": ["The remaining notes are on the crystal's structure and ground state.", "r²SCAN puts the magnetic metals Cr, Fe and Co too low in energy beside many of their compounds, so one that has been made can seem unstable, most of all where that element is among its competing phases.", "r²SCAN can give a metal moments that are too large, or that the real one lacks, and can choose the wrong order."], "caution": "The crystal's structure or ground state is in some doubt; see the notes after the results.", "structure": {"cell": {"a": 4.198, "c": 2.914}, "sites": [["Co", "1a", 0, 0, 0], ["Rh", "1c", 0.5, 0.5, 0], ["Ga", "2e", 0, 0.5, 0.5]], "relaxed_in": "r²SCAN", "starting_structure": "a calculated one from the Alexandria database"}, "values": {"is_altermagnet": false, "largest_spin_moment_within_a_sphere_μB": 1.26}, "ground_state": {"method": "r²SCAN", "program": "dft", "energy_above_hull_meV_per_atom": 22, "magnetic_order": "antiferromagnetic"}, "notes_on_the_results": {"notes": ["In the calculated order, spins are opposed in all of the Co–Co pairs at 2.91 Å and in all at 4.20 Å. The real crystal's pattern can be another.", "It isn't an altermagnet, since a translation takes one spin's atoms to the other's, which makes the two spins' bands the same at every k-point. None of the orders that were searched is one.", "The remaining notes are on the crystal's structure and ground state.", "Another structure of this formula, one from Alexandria in space group P4/mmm too but with its atoms arranged differently, lies 15 meV per atom below the crystal."]}}